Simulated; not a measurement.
{"formula": "YNiSn", "space_group": "Pnma", "property": "surface energy and work function", "of": {"face": "(0 0 1)", "termination": "Y, with NiSn at 0.89 Å beneath it as cut"}, "method": {"name": "r²SCAN on a slab", "program": "dft", "known_error": "In our r²SCAN tests, work functions were 0.2 eV too low on average and up to 0.7 (37 faces of 16 crystals), and five elements' mean surface energies within 21% of measurement; compounds' are untested."}, "notes": ["The slab has no spin, so any moment that Ni would take up at the face is left out.", "The surface stress is rough: in our test on one face of a metal, it went from 0.8 to 1.9 N/m with the mesh and the thickness.", "The cut breaks 18.9 Y–Ni (3.05 to 3.29 Å), 18.9 Y–Sn (3.11 to 3.20 Å), 6.3 Ni–Sn (2.63 Å) and 6.3 Y–Y (3.64 Å) bonds per nm², for the two new faces together.", "The slab is bare and stoichiometric. A learned potential (PET-OMat) chose its cut and starting positions, from which r²SCAN relaxed it. A reconstruction may have been missed, and no other thickness was tried.", "The values leave out spin–orbit coupling."], "caution": "The crystal's structure or ground state is in some doubt; see the notes after the results.", "values": {"surface_energy_J_per_m2": 1.55, "work_function_eV": 3.16, "tensile_surface_stress_averaged_over_directions_N_per_m": 2.0, "outer_atoms_move_out_from_slab_middle_A": {"Y": -0.3}}, "structure": {"cell": {"a": 7.145, "b": 4.448, "c": 7.646}, "sites": [["Y", "4c", 0.0132, 0.25, 0.2029], ["Ni", "4c", 0.302, 0.25, 0.915], ["Sn", "4c", 0.1904, 0.25, 0.5871]], "relaxed_in": "r²SCAN", "starting_structure": "a measured one from the Crystallography Open Database", "slab": {"atoms": 24, "thickness_A": 15.3, "surface_cell": {"a": 4.45, "b": 7.14, "gamma": 90.0}}}, "ground_state": {"method": "r²SCAN", "program": "dft", "energy_above_hull_meV_per_atom": 0, "magnetic_order": "none"}, "notes_on_the_results": {"notes": ["The remaining notes are on the crystal's structure and ground state.", "Learned potentials relaxed some other structures of this formula and put them higher, and DFT didn't calculate them, so one may still be lower."]}, "run_times": {"this_property": ["The learned potential PET-OMat, first guess at the structure, which DFT may not use (12 atoms): 10 s on 4 vCPUs (AMD EPYC).", "The learned potential PET-OMat, screening and relaxations of candidate slabs, 3 runs (at most 112 atoms): from 33 s (1 face) to 2.3 min (13 faces) on 16 vCPUs, summing to 3.7 min.", "r²SCAN relaxation in a fixed cell, 2 runs (24 atoms, cell with vacuum, 5 steps): 23 s (36 k-points) and 28 s (45 k-points) on 16 vCPUs (AMD EPYC 9R45).", "r²SCAN single point (24 atoms, 78 k-points, cell with vacuum): 3 s on one H100 GPU.", "r²SCAN single point, 2 runs (12 atoms): 70 s (1,014 k-points) and 4.1 min (1,040 k-points) on 4 vCPUs.", "r²SCAN single point (24 atoms, 104 k-points, cell with vacuum): 84 s on 16 vCPUs (Intel Xeon).", "r²SCAN relaxation in a fixed cell (24 atoms, 54 k-points, cell with vacuum, 5 steps): 28 s on 16 vCPUs (AMD EPYC).", "r²SCAN single point, 2 runs: 11 s (12 atoms, 936 k-points) and 56 s (24 atoms, 104 k-points, cell with vacuum) on 16 vCPUs.", "Together these used 2.4 vCPU-hours and 3 s of an H100.", "These runs were for 3 cuts of its faces together."]}}